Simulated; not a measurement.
{"formula": "C14H12MnN2O4S", "space_group": "P-1", "property": "refractive index and optical absorption", "method": {"name": "r²SCAN+rVV10 by independent particles, moved to HSE06's gap, without excitons, local fields, phonons or spin–orbit coupling", "program": "dft", "known_error": "We have no test on magnets, and in our tests on 54 other crystals with direct gaps over 1.2 eV, it missed the refractive index measured below the gap by 3% on average."}, "notes": ["In a magnet one shift for all transitions is crude, and those within an ion's own shell, which colour many such crystals, are missing. Local fields would lower the index and the absorption most for light polarised perpendicular to its chains.", "The onsets share the error of HSE06's gap. In our tests on eight chalcogenides of divalent manganese, HSE06 missed the measured gap by 0.3 eV on average, and was about 1 eV too narrow in the one oxide.", "Coordinates of k are in the reciprocal axes of the conventional cell.", "The remaining notes are on the crystal's structure and ground state.", "Without a U, the gap in r²SCAN+rVV10 of a compound with moments on an open d shell can be several times too narrow.", "r²SCAN+rVV10 can choose the wrong magnetic order, or give one to a crystal that really has none."], "caution": "Some of these results are doubtful; see the notes after them.", "structure": {"cell": {"a": 7.804, "b": 8.997, "c": 10.309, "alpha": 73.81, "beta": 73.18, "gamma": 80.04}, "sites": [["N", "2i", 0.1256, 0.347, 0.1791], ["N", "2i", 0.2416, 0.6242, 0.1007], ["H", "2i", 0.0216, 0.1674, 0.3398], ["H", "2i", 0.0309, -0.005, 0.1842], ["H", "2i", 0.1272, 0.1055, 0.9234], ["H", "2i", 0.2314, 0.3658, 0.8339], ["H", "2i", 0.2543, 0.0018, 0.6981], ["H", "2i", 0.2911, 0.8092, 0.1589], ["H", "2i", 0.3643, 0.0474, 0.5158], ["H", "2i", 0.3492, 0.7812, 0.5865], ["H", "2i", 0.395, 0.5436, 0.7847], ["H", "2i", 0.4794, 0.9279, 0.9214], ["H", "2i", 0.4632, 0.2117, 0.2674], ["H", "2i", 0.4768, 0.3652, 0.4529], ["Mn", "2i", 0.0919, 0.5102, 0.3213], ["C", "2i", 0.0714, 0.1118, 0.1399], ["C", "2i", 0.0686, 0.2058, 0.2271], ["C", "2i", 0.128, 0.1715, -0.0035], ["C", "2i", 0.1666, 0.2283, 0.5825], ["C", "2i", 0.187, 0.3185, 0.9455], ["C", "2i", 0.1891, 0.4014, 0.0407], ["C", "2i", 0.2676, 0.5507, -0.0015], ["C", "2i", 0.2806, 0.6201, 0.4965], ["C", "2i", 0.3094, 0.0937, 0.6084], ["C", "2i", 0.3151, 0.7566, 0.0718], ["C", "2i", 0.3716, 0.6076, 0.8639], ["C", "2i", 0.4163, 0.7148, 0.5086], ["C", "2i", 0.4196, 0.8213, 0.9403], ["C", "2i", 0.4496, 0.7444, 0.835], ["O", "2i", 0.0517, 0.2606, 0.6875], ["O", "2i", 0.1763, 0.5593, 0.6102], ["O", "2i", 0.178, 0.2991, 0.4567], ["O", "2i", 0.2847, 0.6077, 0.3772], ["S", "2i", 0.4865, 0.1571, 0.6566]], "relaxed_in": "r²SCAN+rVV10", "starting_structure": "a measured one from the Crystallography Open Database"}, "values": {"refractive_index_at_long_wavelengths": 1.79, "electronic_permittivity": 3.19, "refractive_index_at_589_nm": 1.83, "refractive_index_at_589_nm_by_polarisation": {"at 31° from a": 1.6, "at 18° from c": 1.89, "at 38° from b": 1.97}, "birefringence_at_long_wavelengths": 0.332, "birefringence_at_589_nm": 0.375, "abbe_number": 24, "onset_of_direct_absorption_at_1_per_μm_eV": 3.1, "onset_above_band_gap_eV": 0.07, "onset_of_direct_absorption_at_10_per_μm_eV": 4.78, "direct_absorption_at_589_nm_per_μm": 0, "efficiency_of_an_ideal_solar_cell_0.5_μm_thick_by_direct_absorption_percent": 1.6}, "ground_state": {"method": "r²SCAN+rVV10", "program": "dft", "energy_above_hull_meV_per_atom": 197, "magnetic_order": "antiferromagnetic"}, "notes_on_the_results": {"notes": ["Every transition is moved up by 1.47 eV, which makes the least direct gap 3.03 eV, as in HSE06. That is also its band gap.", "The transition across r²SCAN+rVV10's least direct gap, at the zone-boundary point k = (0, 0, 0.5), is forbidden or nearly so: its Kane energy 2|p|²/m is under 0.01 eV. The first transition at that point whose mean Kane energy is 1 eV or more lies 1.81 eV higher.", "Some polarisation reaches 1 per μm at 3.04 eV, but from 3.35 to 3.76 eV none does, and only at 4.09 eV do they all. The first polarisation lies at 38° from c and the last at 11° from a, 62° apart. In between, the strongest absorption falls back to 0.00 per μm, at 3.56 eV.", "Up to 10 eV, the mean ε₂, smoothed, has 6 peaks, of which the lowest in energy and the most prominent are 0.38 at 4.2 eV, 3.0 at 4.9 eV, 2.4 at 6.2 eV and 3.1 at 7.2 eV.", "Sunlight (AM1.5G) offers 1.7 mA/cm² above the band gap of 3.03 eV, of which a film 500 nm thick on a mirror, with no reflection at its front, absorbs 0.7. With only the radiative loss of a perfect absorber with that gap, a film's efficiency would be 1.6%.", "A weaker band lies below the main absorption, and the onset at 1 per μm may be either's.", "The remaining notes are on the crystal's structure and ground state.", "Its volume ends 5% smaller than in the measured structure from which it began. The calculation leaves out thermal and zero-point expansion."]}, "run_times": {"this_property": ["HSE06 single point with band energies (68 atoms, 12 k-points, bands at 6 k-points, spin-polarised): 2.2 min on 32 vCPUs (AMD EPYC).", "r²SCAN+rVV10 single point with independent-particle optics, 2 runs (68 atoms, 75 k-points, spin-polarised): 5.6 min (1 k-point for the optics, 98 empty bands) and 88 min (172 empty bands) on 16 vCPUs (AMD EPYC).", "Together these used 26 vCPU-hours."]}}